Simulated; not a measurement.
{"formula": "Zn2CoWO6", "space_group": "R3", "property": "refractive index and optical absorption", "method": {"name": "r²SCAN+U by independent particles, moved to HSE06's gap, without excitons, local fields, phonons or spin–orbit coupling", "program": "dft", "known_error": "We have no test on magnets, and in our tests on 54 other crystals with direct gaps over 1.2 eV, it missed the refractive index measured below the gap by 3% on average."}, "notes": ["In a magnet one shift for all transitions is crude, and those within an ion's own shell, which colour many such crystals, are missing. If p, d or f levels of W form a band edge, spin–orbit coupling mixes them, which can brighten a weak or forbidden transition, though not one that parity forbids, and can shrink the spread between polarisations.", "Spin–orbit coupling, which is left out, narrows the band gap by an estimated 0.06 eV, and may move the onsets by as much.", "The onsets share the error of HSE06's gap. In our tests on 44 magnetic insulators of 3d metals, HSE06 missed the measured gap, mostly an edge of absorption, by 0.7 eV on average, and was usually too wide.", "The remaining notes are on the crystal's structure and ground state.", "In our tests on oxides, the gap in r²SCAN with a U missed measured ones by 0.5 eV on average, and was about as often too wide as too narrow.", "r²SCAN+U can choose the wrong magnetic order, or give one to a crystal that really has none."], "structure": {"cell": {"a": 5.184, "c": 13.844}, "sites": [["Zn", "3a", 0, 0, 0], ["Zn", "3a", 0, 0, 0.4615], ["Co", "3a", 0, 0, 0.7104], ["W", "3a", 0, 0, 0.2123], ["O", "9b", 0.0147, 0.6451, 0.9469], ["O", "9b", 0.0493, 0.3677, 0.783]], "relaxed_in": "r²SCAN+U (U = 2.3 eV on Co and 3 eV on W)", "starting_structure": "a calculated one from the Alexandria database"}, "values": {"refractive_index_at_long_wavelengths": 2.24, "electronic_permittivity": 5.03, "refractive_index_at_589_nm": 2.34, "refractive_index_at_589_nm_by_polarisation": {"across c": 2.36, "along c": 2.31}, "birefringence_at_long_wavelengths": 0.044, "birefringence_at_589_nm": 0.052, "abbe_number": 16, "onset_of_direct_absorption_at_1_per_μm_eV": 3.49, "onset_above_band_gap_eV": 0.15, "onset_of_direct_absorption_at_10_per_μm_eV": 3.8, "direct_absorption_at_589_nm_per_μm": 0, "efficiency_of_an_ideal_solar_cell_0.5_μm_thick_by_direct_absorption_percent": 1.4}, "ground_state": {"method": "r²SCAN+U", "program": "dft", "energy_above_hull_meV_per_atom": 57, "magnetic_order": "antiferromagnetic"}, "notes_on_the_results": {"notes": ["Every transition is moved up by 0.71 eV, which makes the least direct gap 3.36 eV, as in HSE06. The band gap in HSE06 is 3.33 eV, and without phonons nothing is absorbed between the two.", "The transition across r²SCAN+U's least direct gap is weak: its Kane energy 2|p|²/m is 0.03 eV, as a mean over polarisations (0.04 across c and 0.01 along c). The first transition at that point whose mean Kane energy is 1 eV or more lies 1.68 eV higher.", "Some polarisation reaches 1 per μm at 3.47 eV, and at 3.59 eV all of them do, a spread of 0.12 eV. By axis, it is first reached at 3.47 eV across c and 3.59 eV along c.", "Up to 10 eV, the mean ε₂, smoothed by 0.1 eV, has a peak of 6.3 at 5.4 eV."]}, "run_times": {"this_property": ["HSE06 single point (20 atoms, 32 k-points, spin-polarised): 23 s on 16 vCPUs (AMD EPYC).", "r²SCAN+U single point with independent-particle optics (20 atoms, 196 k-points, 162 bands, k·p interpolation between the k-points, spin-polarised): 74 s on 16 vCPUs (AMD EPYC).", "r²SCAN+U single point with independent-particle optics (20 atoms, 196 k-points, 1 k-point for the optics, 50 empty bands, spin-polarised): 36 s on 16 vCPUs (AMD EPYC).", "Together these used 35 vCPU-minutes."]}}